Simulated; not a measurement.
{"formula": "BaMgSbF", "space_group": "P4/nmm", "property": "lattice thermal conductivity", "of": {"temperature_K": 600}, "method": {"name": "the phonons' Boltzmann equation with three-phonon, four-phonon and isotope scattering, and wave-like tunnelling between branches, on forces from r²SCAN+rVV10", "program": "The DFT code, phono3py 4.13 and FourPhonon 1.3, with our own scripts for the force constants", "known_error": "In our test of r²SCAN near 300 K on 44 crystals that are bonded in three dimensions, it lay typically 13% above single crystals' measured values and 50% above polycrystals', and one in ten was off by a factor of 2."}, "notes": ["The crystal is taken as perfectly ordered, and any mixing of its elements on one kind of site, as in a solid solution, would usually lower the conductivity, and greatly if their masses differ widely.", "The conductivity is a mean over directions, for the perfect lattice as it is at 0 K, whether or not that survives to this temperature.", "The force constants were fitted to the forces in 90 randomly displaced supercells, with Born charges found by perturbation theory with r²SCAN.", "The strongest bonds set the cubic forces' share, which says little of a loosely held atom.", "The carriers' medians are weighted by the heat that each mode carries, and that of the free path needn't be the product of the other two. These medians follow whichever modes still carry the heat, so more scattering can raise them.", "Branches are counted from the lowest at each wavevector.", "The phonons' mesh has 1,183 wavevectors, and a listed mode's share of the heat is that of all its equivalent wavevectors together. The modes nearest Γ also stand for the longer waves that the mesh misses, so their shares, and those of the lowest frequencies, depend on the mesh.", "Tunnelling between branches is in the conductivity, and is left out of the shares of the heat and of the medians.", "Wavevectors q are in the reciprocal axes of the conventional cell.", "The values leave out spin–orbit coupling.", "The remaining notes are on the crystal's structure and ground state.", "The gap in r²SCAN+rVV10 is typically 20 to 30% too narrow, by our tests.", "With spin–orbit coupling a gap in r²SCAN+rVV10 is usually too narrow, so it needn't be nearer the real one than the gap without."], "values": {"conductivity_W_per_m_K": 2.1, "conductivity_by_axis_W_per_m_K": {"a": 2.4, "b": 2.4, "c": 1.5}, "isotopically_pure_conductivity_W_per_m_K": 2.1, "conductivity_in_100_nm_grains_W_per_m_K": 1.6, "conductivity_by_axis_within_one_100_nm_grain_W_per_m_K": {"a": 1.9, "b": 1.9, "c": 1.1}, "frequency_below_which_heat_is_carried_in_100_nm_grains_cm-1": {"50%": 57, "90%": 205}, "percent_of_heat_by_the_lowest_three_branches_in_100_nm_grains": 59, "lattice_thermal_diffusivity_mm2_per_s": 1.3, "isochoric_heat_capacity_MJ_per_m3_K": 1.59, "heat_carriers": {"median_free_path_nm": 12, "median_speed_km_per_s": 2.0, "median_lifetime_ps": 5.5, "percent_of_heat_capacity_that_carries_half_the_heat": 2.1}, "frequency_below_which_heat_is_carried_cm-1": {"50%": 48, "90%": 117}, "percent_of_heat_by_frequency_cm-1": {"0 to 25": 25, "25 to 50": 28, "50 to 75": 25, "75 to 100": 10, "100 to 125": 3, "125 to 150": 0, "150 to 175": 0, "175 to 200": 1, "200 to 225": 3, "225 to 250": 2, "over 250": 3}, "percent_of_heat_by_branch": {"1": 25, "2": 18, "3": 25, "4": 6, "5": 5, "6": 4, "7 to 24": 18}, "modes_that_carry_the_most_heat": [{"branch": 3, "at": "q = (1/13, 0, 0)", "equivalent_wavevectors": 4, "frequency_cm-1": 24, "speed_km_per_s": 4.2, "lifetime_ps": 41, "percent_of_heat": 5.0}, {"branch": 3, "at": "q = (0, 0, 1/7)", "equivalent_wavevectors": 2, "frequency_cm-1": 15, "speed_km_per_s": 3.1, "lifetime_ps": 140, "percent_of_heat": 3.8}, {"branch": 1, "at": "q = (1/13, 0, 1/7)", "equivalent_wavevectors": 8, "frequency_cm-1": 14, "speed_km_per_s": 2.0, "lifetime_ps": 82, "percent_of_heat": 3.5}, {"branch": 2, "at": "q = (1/13, 1/13, 0)", "equivalent_wavevectors": 4, "frequency_cm-1": 22, "speed_km_per_s": 2.6, "lifetime_ps": 54, "percent_of_heat": 2.1}, {"branch": 3, "at": "q = (1/13, 0, 1/7)", "equivalent_wavevectors": 8, "frequency_cm-1": 31, "speed_km_per_s": 4.1, "lifetime_ps": 11, "percent_of_heat": 2.0}, {"branch": 1, "at": "q = (1/13, 0, 0)", "equivalent_wavevectors": 4, "frequency_cm-1": 12, "speed_km_per_s": 2.2, "lifetime_ps": 46, "percent_of_heat": 1.6}, {"branch": 3, "at": "q = (1/13, 1/13, 0)", "equivalent_wavevectors": 4, "frequency_cm-1": 31, "speed_km_per_s": 3.8, "lifetime_ps": 18, "percent_of_heat": 1.4}, {"branch": 1, "at": "q = (1/13, 0, 2/7)", "equivalent_wavevectors": 8, "frequency_cm-1": 22, "speed_km_per_s": 2.1, "lifetime_ps": 38, "percent_of_heat": 1.4}], "heat_capacity_weighted_anharmonic_linewidth_percent_of_frequency": 3.8, "cubic_forces_at_classical_thermal_displacements_percent_of_harmonic": 28, "four_phonon_percent_of_heat_carrying_phonons_scattering": 13, "tunnelling_percent_of_conductivity": 6}, "structure": {"origin_choice": 2, "cell": {"a": 4.596, "c": 9.705}, "sites": [["Ba", "2c", 0.25, 0.25, 0.3616], ["Mg", "2a", 0.75, 0.25, 0], ["Sb", "2c", 0.25, 0.25, 0.8225], ["F", "2b", 0.75, 0.25, 0.5]], "relaxed_in": "r²SCAN+rVV10", "starting_structure": "a calculated one, made by putting other elements into a structure from the Materials Project or the Crystallography Open Database and relaxing it with the learned potential PET-OMat"}, "ground_state": {"method": "r²SCAN+rVV10", "program": "dft", "energy_above_hull_meV_per_atom": 0, "magnetic_order": "none"}, "notes_on_the_results": {"notes": ["The conductivity would be 18% higher without four-phonon scattering, and 3% lower in the relaxation-time approximation.", "Our own correction for the longest sound waves, which phono3py's mesh samples poorly, gives 9% of the conductivity.", "The grains' walls are taken to scatter every phonon. The conductivity in grains includes 0.13 W/(m K) of tunnelling, which was calculated again with the walls' scattering added to the modes' widths. The values by axis within one grain include tunnelling.", "Tunnelling isn't calculated again for the mean values without four-phonon scattering and with one isotope of each element, but is held at 0.13 W/(m K).", "By the fitted force constants, the lowest optical mode at Γ is 68 cm⁻¹, moving the atoms mostly perpendicular to c, with 44% of its kinetic energy on Ba and 42% on Sb; and the lowest mode of the waves that double the cell, at Z, is 41 cm⁻¹, moving the atoms mostly perpendicular to c, with 83% of its kinetic energy on Ba and 10% on F. A mode can be low because its atoms are heavy, so these shares needn't show which atom is held most loosely.", "A separate calculation of its harmonic spectrum, by frozen waves, found no imaginary mode at its own wavevectors."]}, "run_times": {"this_property": ["Drawing of randomly displaced supercells: 1 s on 4 vCPUs (AMD EPYC).", "r²SCAN+rVV10 single point, 80 runs: from 7 s (32 atoms, 2×2×2 k-mesh) to 27 s (40 atoms, 3×3×3 k-mesh) on 16 vCPUs (AMD EPYC), summing to 15 min.", "r²SCAN+rVV10 single point, 14 runs (24 atoms, 12 k-points): 16 to 28 s each on 4 vCPUs (AMD EPYC), summing to 4.8 min.", "r²SCAN DFPT permittivity and Born charges with their ground state (8 atoms, 72 k-points, 200-point k-mesh for the density and further k-points of its own for the field's response): 1.8 min on 4 vCPUs (AMD EPYC).", "phono3py and FourPhonon, phonon Boltzmann transport with three-phonon scattering and randomly sampled four-phonon processes, after a fit of force constants to given forces (8 atoms, 1,183 three-phonon q-points): 2.4 min on 16 vCPUs (AMD EPYC).", "Together these used 5.0 vCPU-hours."]}}